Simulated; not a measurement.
{"formula": "Sb2S3", "space_group": "Pnma", "property": "electronic permittivity and Born charges", "method": {"name": "HSE06 perturbation theory, with the ions held, on the structure from r²SCAN+rVV10", "program": "our DFT code", "known_error": "In our tests of HSE06 on 19 crystals without moments, the electronic permittivity was typically 2% from the measured one, and at worst 35% too low."}, "notes": ["The structure's stability wasn't tested in HSE06.", "The values leave out spin–orbit coupling.", "The remaining notes are on the crystal's structure and ground state.", "The gap in r²SCAN+rVV10 is typically 20 to 30% too narrow, by our tests."], "caution": "Some of these results are doubtful; see the notes after them.", "structure": {"cell": {"a": 11.479, "b": 3.842, "c": 11.214}, "sites": [["Sb", "4c", 0.0289, 0.25, 0.1732], ["Sb", "4c", 0.3526, 0.25, 0.965], ["S", "4c", 0.0496, 0.25, 0.6223], ["S", "4c", 0.2046, 0.25, 0.3091], ["S", "4c", 0.376, 0.25, 0.5608]], "relaxed_in": "r²SCAN+rVV10", "starting_structure": "a calculated one from the Materials Project"}, "values": {"electronic_permittivity": null, "refractive_index": null, "principal_refractive_indices": null, "birefringence": null, "reflectance_below_the_gap": null, "electronic_polarisability_Å3_per_formula_unit": null, "electronic_permittivity_tensor": null, "born_charges_e": null}, "ground_state": {"method": "r²SCAN+rVV10", "program": "our DFT code", "energy_above_hull_meV_per_atom": 0, "magnetic_order": "none"}, "notes_on_the_results": {"notes": ["The numbers that follow are only as calculated, and are too unsure to count as results. The response to a field didn't converge with the k-points of our usual mesh, and a run on a finer one gave no result.", "Electronic permittivity ε∞, with the ions held: 6.86 along a, 11.86 along b and 10.37 along c, with a mean of 9.69. Well below the gap and above the vibrations, the mean gives a refractive index of 3.114, and the birefringence is 0.825.", "Born charges in e, as means over directions: Sb1 +4.38 (principal values +1.84, +5.13 and +6.17), Sb2 +4.61 (principal values +2.61, +4.24 and +6.97), S1 −3.13 (principal values −3.96, −3.87 and −1.58), S2 −2.81 (principal values −3.79, −3.46 and −1.18), S3 −3.05 (principal values −4.36, −3.47 and −1.32).", "Where the gap without exact exchange is narrow or closed, as it is here, HSE06's electronic permittivity can be far off.", "The remaining notes are on the crystal's structure and ground state.", "The crystal's relaxation began in space group Pmn2_1 with 20 atoms in the primitive cell, and ended within 0.03 Å of the higher symmetry of space group Pnma.", "Only estimates put some other structures of this formula higher, so one may still be lower. They rest partly on a stored DFT result in ABINIT's r²SCAN, shifted by a fit to the scale of our DFT code's r²SCAN+rVV10, and partly on a structure that a learned potential relaxed, and DFT didn't."]}, "run_times": {"this_property": ["Our DFT code, HSE06 single point (20 atoms, 12 k-points): 83 s on 16 vCPUs (AMD EPYC).", "Our DFT code, HSE06 DFPT permittivity and Born charges with their ground state (20 atoms, 12 k-points): 24 min on 16 vCPUs (AMD EPYC).", "Our DFT code, r²SCAN DFPT permittivity and Born charges with their ground state, 2 runs (20 atoms): 2.2 min (12 k-points) and 11 min (32 k-points, 160-point k-mesh for the field's response in a reduced basis) on 16 vCPUs (AMD EPYC).", "Our DFT code, HSE06 DFPT permittivity and Born charges with their ground state, unfinished (20 atoms, 48 k-points): 5.1 h on 16 vCPUs (Intel Xeon).", "Together these used 92 vCPU-hours."]}}